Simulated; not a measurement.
{"formula": "NiPtGa2", "space_group": "C2/m", "property": "orbital make-up of the electronic states", "method": {"name": "r²SCAN, with Löwdin's projections of the states", "program": "our DFT code", "known_error": "In our tests on 61 crystals, our DFT code and VASP agreed within 0.05 eV on a centre and 1 point on a share nine times in ten, but another choice of orbitals often changes a share by 10 to 60% of itself, and typically moves a centre by 0.1 eV, or by 0.3 for an early metal's d and 0.7 for a metal's p."}, "notes": ["Our DFT code projects the states on free atoms' orbitals, made orthogonal by Löwdin's method, and our own script averages over energy, so counts and shares are approximate.", "A shell's centre is the mean energy of the middle 80% of its filled states, over all its element's atoms, and its marks are the means around their 10% and 90% points. Its count includes its share of the bonds, so a formally empty shell has one too.", "Energies are from the Fermi level, and states are counted down to −12 eV, or −17 for Ga 4s and Ga 4p. A shell may have gaps between its marks, so its centre is a mean and needn't be a level. Weight in a distant band can pull a mark far out, and the centre too.", "Densities of states are of both spins, and are converged to about 5%, except beside narrow peaks and in dips. Those at the Fermi level are averaged over about 0.1 eV, so beside a steep edge they take in its tail.", "The rest of the states lies in shells that aren't named, such as most elements' outer s, or in no orbital, as between the atoms. Most metals' empty p shells aren't projected on, so their neighbours' counts and shares take in part of that weight.", "These states are calculated without spin–orbit coupling, which would split Pt 5d."], "structure": {"cell": {"a": 13.018, "b": 2.732, "c": 7.045, "beta": 108.88}, "sites": [["Ni", "4i", 0.0712, 0, 0.1765], ["Pt", "4i", 0.233, 0, 0.7815], ["Ga", "4i", 0.3599, 0, 0.5332], ["Ga", "4i", 0.4085, 0, 0.1113]], "relaxed_in": "r²SCAN", "starting_structure": "a calculated one from the Alexandria database"}, "values": {"filled_shells": {"Ni 3d": {"electrons_per_atom": 8.9, "centre_eV": -2.14, "lower_mark_eV": -3.9, "upper_mark_eV": -1.0}, "Pt 5d": {"electrons_per_atom": 9.0, "centre_eV": -3.91, "lower_mark_eV": -6.2, "upper_mark_eV": -1.8}, "Ga 4s": {"electrons_per_atom": 1.1, "centre_eV": -7.22, "lower_mark_eV": -10.3, "upper_mark_eV": -2.5}, "Ga 4p": {"electrons_per_atom": 2.2, "centre_eV": -4.43, "lower_mark_eV": -8.8, "upper_mark_eV": -1.0}}, "states_at_the_fermi_level_per_eV_per_atom": 0.4, "mean_states_per_eV_per_atom_in_ranges_from_the_fermi_level": {"−1.5 to 0 eV": 0.57, "−0.3 to 0 eV": 0.38, "0 to 0.3 eV": 0.39, "0 to 1.5 eV": 0.31}, "shares_at_the_fermi_level_percent": {"Ga 4p": 34, "Ni 3d": 34, "Pt 5d": 19, "Ga 4s": 6, "the rest": 7}, "states_at_the_fermi_level_per_eV_per_atom_of_its_element": {"Ni 3d": 0.54, "Pt 5d": 0.31, "Ga 4s": 0.047, "Ga 4p": 0.28}}, "ground_state": {"method": "r²SCAN", "program": "our DFT code", "energy_above_hull_meV_per_atom": 110, "magnetic_order": "none"}, "notes_on_the_results": {"notes": ["Within 1.5 eV of the Fermi level the density of states, per eV and atom and averaged over about 0.1 eV, is highest (1.45) at the lower end of that range. Within 1.5 eV of the Fermi level it is lowest (0.23) at +0.90 eV."]}, "run_times": {"this_property": ["Our DFT code, r²SCAN single point with density of states (8 atoms, 1,014 k-points, 5,760-point k-mesh for the density of states): 54 s on 16 vCPUs (AMD EPYC)."]}}